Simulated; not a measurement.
{"formula": "K3MgPu2O9", "space_group": "Cm", "property": "magnetic ground state among collinear orders", "method": {"name": "r²SCAN+U (U = 1 eV on Pu)", "program": "dft", "known_error": "Our tests don't give its error for the magnetic order of a compound of Np or Pu, and it can choose the wrong order, or give one to a crystal that really has none."}, "notes": ["The moments are spins alone, and a site's is that within a sphere whose radius is about 0.4 of its atom's shortest bond.", "A label such as Pu1 counts that element's sites, in the structure's order.", "The values with spin–orbit coupling rest on a further run, with no atom moved and the spins started along c. All the others leave it out. A small change in an actinide's spin doesn't show that the coupling matters little.", "The moments on plutonium are the spins alone, without the orbital moment, which opposes the spin and is usually as large or larger. The real moments on plutonium, and their order, may be quite different, or they may vanish.", "With spin–orbit coupling a gap in r²SCAN+U is usually too narrow, so it needn't be nearer the real one than the gap without.", "With a U, an order of the f orbitals can distort a crystal far more than it really does."], "caution": "Some of these results are doubtful; see the notes after them.", "values": {"magnetic_order": "ferrimagnetic", "kind_of_order_is_decided_in_this_method": false, "net_moment_μB_per_formula_unit": 1.0, "magnetisation_T": 0.055, "site_moments_μB": {"Pu1": -1.25, "Pu2": 2.11, "O5": 0.09, "O4": -0.11, "O2": 0.09, "O3": -0.12}, "with_spin_orbit": {"sizes_of_spin_moments_μB": {"Pu": {"from": 1.14, "to": 1.91}}, "net_spin_moment_μB_per_formula_unit": 0.91}, "without_it_on_the_same_k_points": {"sizes_of_spin_moments_μB": {"Pu": {"from": 1.25, "to": 2.11}}, "net_spin_moment_μB_per_formula_unit": 1.0}, "list_of_orders": [{"order": "the ground state's order (spins opposed in all of the Pu1–Pu2 pairs at 4.22 Å, all at 4.24 Å, all at 5.74 Å and all at 5.76 Å)", "energy_meV_per_magnetic_atom": -32}, {"order": "spins opposed in all of the Pu1–Pu2 pairs at 4.22 Å, all at 4.24 Å, none at 5.74 Å and none at 5.76 Å", "energy_meV_per_magnetic_atom": -32}, {"order": "spins opposed in all of the Pu1–Pu2 pairs at 4.22 Å, none at 4.24 Å, all at 5.74 Å and none at 5.76 Å", "energy_meV_per_magnetic_atom": -24}, {"order": "spins opposed in all of the Pu1–Pu2 pairs at 4.22 Å, none at 4.24 Å, none at 5.74 Å and all at 5.76 Å", "energy_meV_per_magnetic_atom": -24}, {"order": "parallel spins", "energy_meV_per_magnetic_atom": 0}]}, "structure": {"cell": {"a": 10.157, "b": 5.829, "c": 7.186, "beta": 90.15}, "sites": [["K", "2a", 0, 0, 0], ["K", "2a", 0.3318, 0, 0.3181], ["K", "2a", 0.6656, 0, 0.658], ["Mg", "2a", 0.6663, 0, 0.163], ["Pu", "2a", 0.3324, 0, 0.8341], ["Pu", "2a", 0.9982, 0, 0.4808], ["O", "2a", 0.1726, 0, 0.6656], ["O", "2a", 0.4908, 0, 0.9872], ["O", "2a", 0.8353, 0, 0.3308], ["O", "4b", 0.0811, 0.2427, 0.3288], ["O", "4b", 0.2523, 0.2411, 0.9866], ["O", "4b", 0.4155, 0.2472, 0.6642]], "relaxed_in": "r²SCAN+U (U = 1 eV on Pu)", "starting_structure": "a calculated one from the Alexandria database"}, "ground_state": {"method": "r²SCAN+U", "program": "dft", "energy_above_hull_meV_per_atom": 77}, "notes_on_the_results": {"notes": ["By their coarse meshes of k-points, the list's energies can be several meV off.", "The crystal's structure is within 0.1 Å of space group P-3m1.", "The crystal's relaxation began in space group P-3m1 with 15 atoms in the primitive cell, and didn't keep that symmetry.", "The magnetic order is undecided, since the lowest states are too close to rank with confidence. One of them has opposed spins and no net moment, and the values are for another. Spins are opposed in all of the Pu1–Pu2 pairs at 4.22 Å and in all at 5.73 Å. The pairs that O bridges at over 140° are Pu–O–Pu at 4.22 Å (178 to 180°), all opposed.", "This is the lowest state found from 13 collinear starts. The list's distances and energies, per Pu, are from rougher runs with fewer k-points, on the structure relaxed from parallel spins. With the two compared states relaxed and with the full k-points, this state lies 32 meV per Pu below parallel spins. The list leaves out further states, from −21 up.", "The electrons with a U may settle in several states, and this is the lowest that a search found in this cell. The orbitals with a U have less symmetry than the starting structure, and the atoms were free to follow. A run that starts from free atoms' orbitals, with high parallel spins, ends instead in a metal. That lies 11 meV per atom above the lowest state that a search of the orbitals finds, with both on a starting guess that a learned potential had relaxed and DFT hadn't."]}}